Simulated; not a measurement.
{"formula": "CrNb2S6", "space_group": "C2/m", "property": "relaxed structure and formation energy", "method": {"name": "r²SCAN+rVV10", "program": "dft", "known_error": "On layered crystals in our tests, it missed measured formation enthalpies by 0.08 eV per atom and volumes by 1.9% on average. Its competing phases and elements may have used any of our builds. Put on one zero, their energies agreed within 0.13 meV per atom in nine of ten, but about one magnetic run in fifty ended in another state."}, "notes": ["A learned potential took the relaxation's first steps, and DFT finished it. No distortion of lower symmetry was looked for, except any that an order of spins or orbitals brings, so the crystal may be unstable against one.", "The hull is built from a list of measured and predicted phases of these elements, in the same method. Most of those were relaxed by a learned potential and then loosely by DFT, which in a few left the potential's cell as it was.", "In our tests the cohesive energies of 22 transition metals missed by 0.4 eV per atom on average, and a compound carries its elements' errors in proportion.", "The states at the Fermi level are averaged over about 0.1 eV.", "A label such as S1 counts that element's sites, in the structure's order.", "The formation energy is relative to antiferromagnetic bcc Cr, bcc Nb and orthorhombic S₈.", "Our list of phases has no other structure of this formula, so none was compared.", "Without a U, r²SCAN+rVV10 can turn an insulating sulfide or selenide with moments into a metal, as r²SCAN did GaV₄S₈ in our tests, though most such metals had no gap in HSE06 either.", "r²SCAN+rVV10 can give a metal moments that are too large, or that the real one lacks, and can choose the wrong order."], "caution": "Some of these results are doubtful; see the notes after them.", "structure": {"cell": {"a": 15.398, "b": 3.391, "c": 7.18, "beta": 107.96}, "sites": [["Cr", "2a", 0, 0, 0], ["Nb", "4i", 0.3429, 0, 0.6737], ["S", "4i", 0.1631, 0, 0.0827], ["S", "4i", 0.1685, 0, 0.5831], ["S", "4i", 0.4953, 0, 0.2339]], "relaxed_in": "r²SCAN+rVV10", "before_relaxation": {"source": "a calculated one from the Alexandria database", "space_group": "C2/m", "cell": {"a": 16.571, "b": 3.391, "c": 7.68, "beta": 114.22}, "sites": [["Cr", "2a", 0, 0, 0], ["Nb", "4i", 0.3442, 0, 0.6792], ["S", "4i", 0.1559, 0, 0.0864], ["S", "4i", 0.1737, 0, 0.5698], ["S", "4i", 0.4993, 0, 0.2208]]}}, "values": {"formation_energy_eV_per_atom": -1.081, "energy_above_hull_meV_per_atom": 52, "cohesive_energy_eV_per_atom": 5.05, "band_gap_eV": 0.0, "states_at_fermi_level_per_eV_per_atom": 0.29, "unenhanced_sommerfeld_coefficient_mJ_per_K2_per_mol_of_atoms": 0.69, "density_g_per_cm3": 4.01, "volume_Å3_per_atom": 19.81, "magnetic_order": "ferromagnetic", "kind_of_order_is_decided_in_this_method": false, "net_moment_μB_per_formula_unit": 2.51, "dimensions_of_bonding": 2, "is_polar": false, "nearest_neighbours_Å": {"Nb–S": 2.37, "Cr–S": 2.4}, "neighbours": {"Cr": "6 S at 2.40 Å [CrS₆ octahedron, angles 85 to 95°]", "Nb": "6 S at 2.37 to 2.56 Å [NbS₆ octahedron, angles 85 to 94°]", "S1": "1 Cr at 2.40 Å and 2 Nb at 2.46 Å", "S2": "3 Nb (2 at 2.47 and 1 at 2.56 Å)", "S3": "1 Nb at 2.37 Å and 2 Cr at 2.40 Å"}, "shortest_distances_of_other_pairs_Å": {"Cr–Nb": 3.27, "Cr–Cr": 3.39, "Nb–Nb": 3.39}, "lowest_mixture_of_other_formulas": [{"formula": "NbS3", "space_group": "P2_1/m", "share_of_atoms": 0.404, "formation_energy_eV_per_atom": -0.973, "structure_is_from": "the Materials Project"}, {"formula": "CrNb4S8", "space_group": "P6_3/mmc", "share_of_atoms": 0.394, "formation_energy_eV_per_atom": -1.334, "structure_is_from": "the Materials Project"}, {"formula": "Cr2S3", "space_group": "R-3", "share_of_atoms": 0.202, "formation_energy_eV_per_atom": -1.059, "structure_is_from": "the Materials Project"}], "energy_above_that_mixture_meV_per_atom": 52}, "notes_on_the_results": {"notes": ["Through its 6 S, Cr shares edges with 2 Cr and 4 Nb. Through its 6 S, Nb shares edges with 2 Cr and 4 Nb.", "The strongest bonds, judged by their lengths, form layers, and the shortest contact between those is S–S at 3.61 Å.", "The magnetic order is undecided, since the lowest states are too close to rank with confidence.", "Its electrons could fill whole bands, but these overlap the next by at least 1.20 eV."]}, "run_times": {"relaxation_and_ground_state": ["The learned potential PET-OMat, first guess at the structure, which DFT may not use (9 atoms): 14 s on 4 vCPUs (AMD EPYC).", "r²SCAN+rVV10 single point (9 atoms, 60 k-points, spin-polarised): 16 s on 4 vCPUs (AMD EPYC).", "r²SCAN+rVV10 single point, 19 runs (light settings): from 7 s (9 atoms, 288 k-points, spin-polarised) to 50 s (36 atoms, 72 k-points, spin-polarised) on 16 vCPUs (AMD EPYC), summing to 5.7 min.", "r²SCAN+rVV10 relaxation, 7 runs (spin-polarised): from 21 s (9 atoms, 225 k-points, 7 steps) to 2.0 min (36 atoms, 90 k-points, 10 steps) on 16 vCPUs (AMD EPYC), summing to 5.7 min.", "r²SCAN+rVV10 single point with band energies (9 atoms, 640 k-points, bands at 386 k-points, spin-polarised): 27 s on 16 vCPUs (AMD EPYC).", "Together these used 3.2 vCPU-hours."]}}